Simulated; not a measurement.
{"title": "A matched pair for the selective deposition of Mo: MoF₆, with SiMe₂(NMe₂)₂ as the inhibitor, on Mo(110) and on SiO₂", "precursor": "MoF₆ [molybdenum hexafluoride]", "inhibitor": "SiMe₂(NMe₂)₂ [bis(dimethylamino)dimethylsilane]", "co-reactant": "H₂ [hydrogen]", "series": ["Selective deposition: each precursor, after SiMe₂(NMe₂)₂ [bis(dimethylamino)dimethylsilane], on two surfaces. The first is bare Mo(110), and the second is amorphous SiO₂ with 4.1 OH per nm²", "Selective deposition: MoF₆ [molybdenum hexafluoride], after each inhibitor, on two surfaces. The first is bare Mo(110), and the second is amorphous SiO₂ with 4.1 OH per nm²"], "method": "Plane-wave PAW DFT, on periodic slabs. Learned potentials quenched any glass and proposed the poses and paths, and r²SCAN+rVV10 refined the lowest, so it gives the structures, bond lengths and charges. The other functionals' energies are single points on those structures, with hybrids only where the slab has a gap. A lower pose or path may exist, and only a few sorts of first reaction were searched. On a layer those were up to three sorts at what is left of the surface, and one attack on the inhibitor.", "known_errors": "Such calculations failed our test of whether they predict a measured selectivity. A kinetic rule, which we fixed beforehand, turned their energies into a call of growth on one surface, on the other, or with no selectivity. It was right for 22 of 50 published cases (44%), where always saying “no selectivity” is right for 25. Of the 25 selective cases it got 6 and had 3 backwards, and it called 9 of the other 25 selective. Where all the functionals agreed it was right for 19 of 38. On 24 further cases it got 11, as does that same guess. This tests the slabs, the energies and that rule together, and says nothing of any one energy's accuracy. The simpler comparisons of rates that are given here weren't tested themselves, and neither they nor the methods' agreement should be read as a forecast of whether or where a film grows. Each surface is one small, ideal patch, which is taken to stay as it is. A rate is that of the most reactive site that was found, however scarce, so a face with few such sites can seem as reactive as one with many. Steps, grain boundaries, dirt, later reactions, the precursor's decomposition in the gas and the growth of nuclei are left out, so a ratio of first steps' rates isn't a film's selectivity. This method's transition states missed our check against measurements: r²SCAN+rVV10 put 18 of 19, mostly of small molecules on silicon and metals, lower against the gas than experiments do, and was off by 0.38 eV on average (76% of their mean size, or 3.7 decades in a rate at 250 °C), and rev-vdW-DF2 by 0.30 eV (59%). A second check judged r²SCAN+rVV10's mean errors by pass marks that we fixed beforehand. Its measurements are mostly of small molecules, and its desorptions mostly of weakly bound ones, near 200 K. The 55 free-energy barriers to desorption from metals were 22% off, mostly too high, which passes, but is no better than guessing one value for all (rev-vdW-DF2 was 30% off, mostly too low, and misses). Without Au and Ag r²SCAN+rVV10's error is 32%, which would miss. The 31 on bare oxides and graphite were 18% off, which passes (rev-vdW-DF2 was 29% off, and misses). The 20 prefactors of desorption were 1.5 decades off, mostly too high, which only just passes, but is no better than guessing one value for all. The 16 free-energy barriers to a first reaction on metals were 26% off, mostly too low, which misses (rev-vdW-DF2 was 26% off, mostly too low, and misses). The 14 free-energy barriers to a layer's decomposition on metals were 51% off, mostly too high, which misses, and is no better than guessing one value for all (rev-vdW-DF2 was 50% off, and misses). The worst was four times too high, in a perfect layer that left its fragments no free site, and 3 more layers gave no value. The 10 chances that a precursor reacts at a collision were 4.2 decades off, too high in 8, which misses, and is no better than guessing one value for all (rev-vdW-DF2 was 4.0 decades off, too high in 8, and misses). About half of those references are our estimates from the dose that saturates a face, whereas the calculation is for its best site. The 12 chances that H₂ or CH₄ reacts at a collision with a metal were 1.6 decades off, too high in 12, which passes (rev-vdW-DF2 was 1.0 decades off, too high in 10, and passes). The 43 full layers' densities were 27% off, which misses. On metals the outcome was right for 42 of 43 molecules that react on heating, and 18 of 27 that leave whole, which misses. Another 5 of its slowest cases hadn't ended. No rate was checked for a precursor of Mo, Ru or Hf, on a native oxide, or for any precursor on a layer. The SiO₂ slab isn't in its lowest form. The values here count from the slab as it was prepared, unless they say otherwise.", "definitions": "Energies are electronic ones, in eV, with no zero-point term. A binding energy, a top and a reaction energy count from the surface and the molecule apart, and are negative where they lie lower. A reaction's top is its highest saddle, or what stands in for one, and its products may lie higher still. Its barrier is that top above the whole molecule's bound state, as it's given. No barrier was searched between that state and the gas or a path's start, so the desorption barrier is taken as the binding's size. A reaction's values are those of the site where its path was followed, and its product may lie lower at another. A table of the fastest reaction's rates takes each method's own fastest at each temperature. But on a layer each reaction's way in from the gas was followed too, and gives the top where it's the harder step. A layer's loss counts from the intact layer, with any co-reactant apart. It's that of one of the better-held molecules, so a weaker one may go sooner, and the last ones later. A method that has no value for it is given r²SCAN+rVV10's in the fates. Those and the uptakes are a freshly dosed layer's, before any co-reactant. A star marks what is bound to the surface, and ·H a molecule or ligand that has taken up a hydrogen.", "rates": {"about": "Rates are by transition-state theory, from each named method's energies on r²SCAN+rVV10's structures, with a value for each temperature. The spread is the range of the methods' logarithms. rev-vdW-DF2 and optB88-vdW are close kin, so their agreement shows little. Gases are ideal, with their translation, rigid rotation, symmetry number and spin. Calculated vibrations are r²SCAN+rVV10's harmonic ones, of the whole molecule and of the surface's light atoms that it engages. A small imaginary one counts as real, and any under 50 cm⁻¹ is raised to that. Vibrations from the clean face are r²SCAN+rVV10's harmonic ones for the same sort of state without the inhibitor, so they leave out any entropy that crowding takes. Estimated vibrations come from a rule of ours, which turns a gas's rigid motions into soft vibrations and is fitted to calculated ones, so their prefactors are only typical ones. On 919 calculated states, most of them outside that fit, it misses the free energy's thermal part by 12% on average (about 13-fold in a rate at 280 °C), and by far more with bulky ligands, so it's shifted to match a like calculated state where there is one. Every site is taken to cover 0.2 nm², to match the calculated one, to ignore its neighbours and to trap each molecule that strikes it while it's empty. Desorption follows from that by detailed balance. “At once” marks a constant over kT/h, about 10¹³ s⁻¹, where this theory fails and no spread is given. A reaction's rate is how fast an unreacted site is converted for good, if that were its only reaction. A product can fall back until its by-product leaves, or until a further step uses it up, which is assumed to take a second. Only the time that a site spends unreacted is counted, so a rate can exceed that step's. A reaction with no barrier, whose product lies below the bound molecule, is taken straight from the gas, with no wait as that molecule, so its rate is an upper limit. A layer's group that leaves as a molecule counts as lost only once it's in the gas. An H atom that splits off an arriving molecule on a metal is assumed not to return. The rate includes the wait for a molecule, so it can't exceed the collisions, and methods that all reach that limit may still differ on the barrier. Tunnelling, other conformers and a weakly bound molecule's free gliding are left out, so the spread isn't the whole error. These are single steps on an ideal face, and not rates of growth.", "celsius": [250, 400, 550], "pressures_Pa": {"precursor": 10, "inhibitor": 100, "co-reactant": 100}}, "surfaces": {"Mo(110)": {"is": "bare Mo(110)", "work_function_eV": {"r²SCAN+rVV10": 4.74}}, "SiO₂": {"is": "amorphous SiO₂ with 4.1 OH per nm²", "note": "This is one patch of 1.5 nm² of one glass, whose sites differ from each other and from other patches'. It has strained small rings, and hollows about 5 Å deep.", "slab's_band_edges_from_the_vacuum_eV": {"r²SCAN+rVV10": {"highest_filled": -8.15, "lowest_empty": -1.93}, "HSE06-D3(BJ)": {"highest_filled": -9.09, "lowest_empty": -1.75}}}}, "precursor_on_the_clean_surfaces": {"Mo(110)": {"cell": "1.12 nm², 64 atoms before the gas, 3×3 k-points and 570 eV", "whole_molecule": {"held_by": "4 bonds between its F and the face's Mo and 2 bonds between its Mo and the face's Mo", "shortest_distances_Å": {"its F to the face's Mo": 2.07, "its Mo to the face's Mo": 3.21}, "its_most_stretched_bond": "Mo–F, by 13%", "bader_charge_of_the_bound_molecule_e": -1.64, "binding_energy_eV": {"r²SCAN+rVV10": -3.39, "rev-vdW-DF2": -2.59, "optB88-vdW": -2.79, "spread": "0.80 eV (24%)"}, "vibrations": "calculated", "desorption": {"log10_prefactor_per_second_at_400_C": 15.7, "log10_rate_constant_per_second": {"r²SCAN+rVV10": [-15.9, -8.8, -4.3], "rev-vdW-DF2": [-8.1, -2.8, 0.6], "optB88-vdW": [-10.0, -4.3, -0.7], "spread": [7.8, 6.0, 4.9]}}}, "fastest_reaction_by_r²SCAN+rVV10_at_400_C": {"equation": "MoF₆ → MoF₄* + F* + F*", "doubts": ["Some of these results are doubtful; see the notes after them."], "sort": "a reaction in which its Mo–F bond parts", "bader_charge_of_the_gas's_atoms_at_its_end_e": -3.02, "reaction_energy_eV": {"r²SCAN+rVV10": -6.16, "rev-vdW-DF2": -5.26, "optB88-vdW": -5.4, "spread": "0.90 eV (15%)"}, "vibrations": "calculated", "notes_on_the_results": {"doubts": ["No barrier was found on the path to its product, so its rate is an upper limit.", "Its reaction energy is that of a lower form of the product, to which no way was calculated."]}}, "log10_rate_of_the_fastest_reaction_per_site_per_second": {"r²SCAN+rVV10": [4.2, 4.1, 4.1], "rev-vdW-DF2": [4.2, 4.1, 4.1], "optB88-vdW": [4.2, 4.1, 4.1], "spread": [0.0, 0.0, 0.0]}, "other_reactions": [{"equation": "MoF₆ → MoF₄* + F* + F*, in which further bonds part too", "doubts": ["Some of these results are doubtful; see the notes after them."], "r²SCAN+rVV10": {"top_eV": -3.38, "reaction_energy_eV": -6.08}, "notes_on_the_results": {"doubts": ["Bonds other than its own changed too, and the energies include that.", "Its reaction energy is that of a lower form of the product, to which no way was calculated."]}}]}, "SiO₂": "It isn't given here."}, "inhibitor_on_the_clean_surfaces": {"Mo(110)": {"cell": "1.12 nm², 64 atoms before the gas, 3×3 k-points and 510 eV", "doubts": ["Some of these results are doubtful; see the notes after them."], "whole_molecule": {"held_by": "2 bonds between its N and the face's Mo, 2 bonds between its Si and the face's Mo and 2 bonds between its C and the face's Mo", "shortest_distances_Å": {"its N to the face's Mo": 2.25, "its Si to the face's Mo": 2.76, "its C to the face's Mo": 2.63}, "its_most_stretched_bond": "Si–N, by 16%", "bader_charge_of_the_bound_molecule_e": -0.75, "binding_energy_eV": {"r²SCAN+rVV10": -1.84, "rev-vdW-DF2": -1.55, "optB88-vdW": -1.46, "spread": "0.38 eV (21%)"}, "vibrations": "calculated", "desorption": {"log10_prefactor_per_second_at_400_C": 21.1, "log10_rate_constant_per_second": {"r²SCAN+rVV10": [3.5, 7.4, 9.9], "rev-vdW-DF2": [6.2, 9.6, 11.7], "optB88-vdW": [7.1, 10.3, 12.2], "spread": [3.6, 2.9, 2.3]}}}, "fastest_reaction_by_r²SCAN+rVV10_at_400_C": {"equation": "SiMe₂(NMe₂)₂ → C₆H₁₇N₂Si* + H*, by C–H scission", "doubts": ["Some of these results are doubtful; see the notes after them."], "sort": "scission of one of its C–H bonds", "lengths_at_its_top_Å": {"C–H, parting": 1.44}, "bader_charge_of_the_gas's_atoms_at_its_end_e": -1.15, "barrier_eV": {"r²SCAN+rVV10": 0.31, "rev-vdW-DF2": 0.27, "optB88-vdW": 0.23, "spread": "0.08 eV (26%)"}, "top_eV": {"r²SCAN+rVV10": -1.53, "rev-vdW-DF2": -1.28, "optB88-vdW": -1.23, "spread": "0.30 eV (20%)"}, "reaction_energy_eV": {"r²SCAN+rVV10": -2.79, "rev-vdW-DF2": -2.43, "optB88-vdW": -2.37, "spread": "0.42 eV (15%)"}, "vibrations": "calculated and estimated", "log10_prefactor_per_second_at_400_C": 13.3, "notes_on_the_results": {"doubts": ["Its reaction energy is that of a lower form of the product, to which no way was calculated."]}}, "log10_rate_of_the_fastest_reaction_per_site_per_second": {"r²SCAN+rVV10": [5.3, 5.2, 5.2], "rev-vdW-DF2": [5.3, 5.2, 5.0], "optB88-vdW": [5.3, 5.2, 4.8], "spread": [0.0, 0.0, 0.4]}, "other_reactions": [{"equation": "SiMe₂(NMe₂)₂ → SiMe₂(NMe₂)* + NMe₂*", "doubts": ["Some of these results are doubtful; see the notes after them."], "r²SCAN+rVV10": {"top_eV": -1.74, "reaction_energy_eV": -2.49}, "notes_on_the_results": {"doubts": ["At 400 °C its product mostly falls back.", "On its path the molecule comes near its periodic image, so the values include that contact."]}}], "notes_on_the_results": {"doubts": ["The bound molecule comes within 3.0 Å of its periodic image, so its energy includes that contact."]}}, "SiO₂": {"cell": "1.45 nm², 101 atoms before the gas, 1×1 k-points and 540 eV", "whole_molecule": {"held_by": "2 hydrogen bonds between its N and the face's H", "shortest_distances_Å": {"its N to the face's H": 1.6}, "bader_charge_of_the_bound_molecule_e": 0.17, "binding_energy_eV": {"r²SCAN+rVV10": -1.3, "rev-vdW-DF2": -1.23, "optB88-vdW": -1.45, "HSE06-D3(BJ)": -1.28, "ωB97M-V": -1.21, "spread": "0.24 eV (18%)"}, "vibrations": "calculated", "desorption": {"log10_prefactor_per_second_at_400_C": 20.0, "log10_rate_constant_per_second": {"r²SCAN+rVV10": [8.5, 11.1, 12.7], "rev-vdW-DF2": [9.1, 11.5, 13.1], "optB88-vdW": [7.0, 9.9, 11.8], "HSE06-D3(BJ)": [8.6, 11.2, 12.8], "ωB97M-V": [9.3, 11.7, 13.2], "spread": [2.3, 1.8, 1.4]}}}, "fastest_reaction_by_r²SCAN+rVV10_at_400_C": {"equation": "O–H* + SiMe₂(NMe₂)₂ → O–SiMe₂(NMe₂)* + HNMe₂", "sort": "exchange of its NMe₂ with the face's O–H", "lengths_at_its_top_Å": {"O–H, parting": 1.95, "H–N, forming": 1.02, "Si–O, forming": 2.2}, "barrier_eV": {"r²SCAN+rVV10": 0.5, "rev-vdW-DF2": 0.55, "optB88-vdW": 0.45, "HSE06-D3(BJ)": 0.6, "ωB97M-V": 0.35, "spread": "0.25 eV (50%)"}, "top_eV": {"r²SCAN+rVV10": -0.8, "rev-vdW-DF2": -0.68, "optB88-vdW": -0.99, "HSE06-D3(BJ)": -0.69, "ωB97M-V": -0.86, "spread": "0.31 eV (39%)"}, "desorption_barrier_of_the_by_product_eV": {"r²SCAN+rVV10": 0.41, "rev-vdW-DF2": 0.37, "optB88-vdW": 0.54, "HSE06-D3(BJ)": 0.41, "ωB97M-V": 0.45, "spread": "0.17 eV (41%)"}, "vibrations": "calculated", "log10_prefactor_per_second_at_400_C": 11.3}, "log10_rate_of_the_fastest_reaction_per_site_per_second": {"r²SCAN+rVV10": [2.3, 1.0, 0.1], "rev-vdW-DF2": [1.2, 0.1, -0.6], "optB88-vdW": [4.1, 2.4, 1.3], "HSE06-D3(BJ)": [1.2, 0.1, -0.6], "ωB97M-V": [2.9, 1.4, 0.5], "spread": [2.9, 2.3, 1.9]}}}, "inhibitor_layers": {"Mo(110)": {"form": "a layer of SiC₆H₁₇N₂ from SiMe₂(NMe₂)₂, held by C–Mo and N–Mo bonds (SiMe₂(NMe₂)₂ → SiC₆H₁₇N₂* + ½ H₂)", "doubts": ["Some of these results are doubtful; see the notes after them."], "molecules_in_the_cell": 3, "molecules_per_nm2": 2.0, "height_Å": 5.6, "bonds_to_the_face": {"C–Mo": {"for_each_molecule": 2.3, "mean_Å": 2.39}, "N–Mo": {"for_each_molecule": 1.7, "mean_Å": 2.5}}, "share_of_the_face_hidden_from_above": 0.94, "widest_opening_from_above_Å": 1.3, "widest_opening_with_one_missing_Å": 5.2, "energy_of_adding_the_first_eV": {"r²SCAN+rVV10": -2.08, "rev-vdW-DF2": -1.85, "optB88-vdW": -1.8, "spread": "0.28 eV (13%)"}, "loss_by_heat": {"equation": "C₆H₁₇N₂Si* → CH₂* + C₅H₁₅N₂Si*", "doubts": ["Only the scission of one of each molecule's Si–C bonds was searched. Its other bonds may part far sooner.", "Some of these results are doubtful; see the notes after them."], "top_eV": {"r²SCAN+rVV10": 0.24, "rev-vdW-DF2": 0.2, "optB88-vdW": 0.29, "spread": "0.09 eV (37%)"}, "reaction_energy_eV": {"r²SCAN+rVV10": -0.36, "rev-vdW-DF2": -0.3, "optB88-vdW": -0.18, "spread": "0.18 eV (50%)"}, "vibrations": "calculated and estimated", "log10_rate_of_crossing_its_top_per_molecule_per_second": {"r²SCAN+rVV10": [10.7, 11.2, 11.5], "rev-vdW-DF2": [11.1, 11.5, 11.7], "optB88-vdW": [10.3, 10.9, 11.2], "spread": [0.8, 0.6, 0.5]}, "notes_on_the_results": {"doubts": ["By r²SCAN+rVV10 at 400 °C its product mostly falls back, so its rate of crossing is an upper limit on its decomposing by this path.", "In C₆H₁₇N₂Si* → CH₂* + C₅H₁₅N₂Si* nothing was followed to the gas. Its products lie where the path ended, which may be far above their lowest places. So the molecule may decompose nearly as fast as it crosses that top."]}}, "notes_on_the_results": {"doubts": ["The program warned of the cell with 4 molecules (density in vacuum)."]}}, "SiO₂": {"form": "a layer of SiC₄H₁₂N from SiMe₂(NMe₂)₂, held by Si–O bonds, in place of some of the face's H (SiMe₂(NMe₂)₂ + H* → SiC₄H₁₂N* + C₂H₇N)", "molecules_in_the_cell": 3, "molecules_per_nm2": 2.1, "height_Å": 3.8, "bonds_to_the_face": {"Si–O": {"for_each_molecule": 1.0, "mean_Å": 1.68}}, "share_of_the_face_hidden_from_above": 0.74, "widest_opening_from_above_Å": 4.0, "widest_opening_with_one_missing_Å": 6.1, "face's_protons_left_in_the_cell": {"O–H": 3}, "energy_of_adding_the_first_eV": {"r²SCAN+rVV10": -1.47, "rev-vdW-DF2": -1.4, "optB88-vdW": -1.56, "HSE06-D3(BJ)": -1.49, "ωB97M-V": -1.41, "spread": "0.16 eV (11%)"}, "loss_by_heat": {"equation": "C₄H₁₂NOSi* + H* → C₄H₁₃NOSi", "doubts": ["Some of these results are doubtful; see the notes after them."], "top_eV": {"r²SCAN+rVV10": 2.06, "rev-vdW-DF2": 1.89, "optB88-vdW": 1.96, "HSE06-D3(BJ)": 2.03, "ωB97M-V": 2.03, "spread": "0.17 eV (8%)"}, "reaction_energy_with_the_by_product_in_the_gas_eV": {"r²SCAN+rVV10": 2.52, "rev-vdW-DF2": 2.26, "optB88-vdW": 2.59, "HSE06-D3(BJ)": 2.54, "ωB97M-V": 2.56, "spread": "0.33 eV (13%)"}, "vibrations": "calculated", "log10_rate_per_molecule_per_second": {"r²SCAN+rVV10": [-6.6, -2.2, 0.6], "rev-vdW-DF2": [-4.9, -0.9, 1.7], "optB88-vdW": [-5.7, -1.5, 1.2], "HSE06-D3(BJ)": [-6.3, -2.0, 0.8], "ωB97M-V": [-6.3, -1.9, 0.8], "spread": [1.7, 1.3, 1.1]}, "notes_on_the_results": {"doubts": ["Another proposed path, which might be lower, came to nothing in DFT.", "A path with a saddle 0.22 eV lower was passed over, for its poorer product or its other stages.", "The layer is crowded, in that its weakest molecule gains 0.5 eV less than a lone one in r²SCAN+rVV10. Any one molecule's loss can relieve that, so a fast loss may only thin the layer."]}}, "loss_by_H₂": {"equation": "C₄H₁₂NSi* + H₂ → C₄H₁₃NSi + H*", "doubts": ["Some of these results are doubtful; see the notes after them."], "top_eV": {"r²SCAN+rVV10": 2.58, "rev-vdW-DF2": 2.46, "optB88-vdW": 2.59, "HSE06-D3(BJ)": 2.54, "ωB97M-V": 2.76, "spread": "0.30 eV (12%)"}, "reaction_energy_with_the_by_product_in_the_gas_eV": {"r²SCAN+rVV10": 1.38, "rev-vdW-DF2": 1.21, "optB88-vdW": 1.52, "HSE06-D3(BJ)": 1.34, "ωB97M-V": 1.49, "spread": "0.31 eV (22%)"}, "vibrations": "calculated", "log10_rate_per_molecule_per_second": {"r²SCAN+rVV10": [-21.8, -16.1, -12.6], "rev-vdW-DF2": [-20.7, -15.3, -11.9], "optB88-vdW": [-21.9, -16.3, -12.7], "HSE06-D3(BJ)": [-21.4, -15.9, -12.3], "ωB97M-V": [-23.6, -17.5, -13.7], "spread": [2.9, 2.2, 1.8]}, "notes_on_the_results": {"doubts": ["The layer is crowded, in that its weakest molecule gains 0.5 eV less than a lone one in r²SCAN+rVV10. Any one molecule's loss can relieve that, so a fast loss may only thin the layer."]}}}}, "precursor_on_a_full_layer": {"Mo(110)": {"note": "These take the layer as given, though r²SCAN+rVV10 doesn't show it to stay at 250 or 400 or 550 °C.", "cell": "1.54 nm², with 166 atoms in the slab and its layer, 2×2 k-points and a cutoff of 570 eV", "doubts": ["Some of these results are doubtful; see the notes after them."], "not_searched": ["No further reaction was searched, since in the learned potential the precursor reacts freely with the face itself."], "whole_molecule": {"held_by": "the charge that it has traded with the surface, with no bond or hydrogen bond, going by distances", "shortest_distances_Å": {"its F to an inhibitor's H": 2.13}, "height_of_its_Mo_above_the_undisturbed_layer's_highest_heavy_atom_Å": 0.8, "bader_charge_of_the_bound_molecule_e": -1.09, "binding_energy_eV": {"r²SCAN+rVV10": -2.65, "rev-vdW-DF2": -2.18, "optB88-vdW": -2.44, "spread": "0.47 eV (18%)"}, "vibrations": "estimated", "desorption": {"log10_prefactor_per_second_at_400_C": 15.3, "log10_rate_constant_per_second": {"r²SCAN+rVV10": [-8.8, -3.4, 0.0], "rev-vdW-DF2": [-4.3, 0.1, 2.9], "optB88-vdW": [-6.8, -1.9, 1.3], "spread": [4.5, 3.5, 2.9]}}}, "fastest_reaction_by_r²SCAN+rVV10_at_400_C": {"equation": "MoF₆ → MoF₄* + F* + F*", "doubts": ["Some of these results are doubtful; see the notes after them."], "sort": "a reaction in which its Mo–F bond parts", "reaction_energy_eV": {"r²SCAN+rVV10": -4.5, "rev-vdW-DF2": -3.4, "optB88-vdW": -3.78, "spread": "1.10 eV (24%)"}, "vibrations": "from the clean face and estimated", "notes_on_the_results": {"doubts": ["No barrier was found on the path to its product, so its rate is an upper limit.", "That nothing hinders its way from the gas is the learned potential's finding alone.", "The search moved inhibitors by up to 4.3 Å across the face, and the energies include that. No barrier to those moves was calculated, so the layer may block more than this shows."]}}, "log10_rate_of_the_fastest_reaction_per_site_per_second": {"r²SCAN+rVV10": [4.2, 4.1, 4.1], "rev-vdW-DF2": [4.2, 4.1, 4.1], "optB88-vdW": [4.2, 4.1, 4.1], "spread": [0.0, 0.0, 0.0]}, "notes_on_the_results": {"doubts": ["The bound precursor is partly or wholly an ion, with no bond to the face or the layer. Such ions repel, so this binding holds only for about one to a cell, and doesn't show that they would fill the sites. No hybrid checked that transfer of charge, which semilocal functionals tend to overstate."]}}, "SiO₂": {"note": "These take the layer as given, though r²SCAN+rVV10 doesn't show it to stay at 550 °C.", "cell": "1.45 nm², with 152 atoms in the slab and its layer, 1×1 k-points and a cutoff of 570 eV", "whole_molecule": {"held_by": "no bond or hydrogen bond, going by distances", "shortest_distances_Å": {"its F to the face's Si": 3.17}, "height_of_its_Mo_above_the_undisturbed_layer's_highest_heavy_atom_Å": 0.1, "bader_charge_of_the_bound_molecule_e": -0.39, "binding_energy_eV": {"r²SCAN+rVV10": -0.64, "rev-vdW-DF2": -0.6, "optB88-vdW": -0.82, "HSE06-D3(BJ)": -0.51, "spread": "0.31 eV (48%)"}, "vibrations": "estimated", "desorption": {"log10_prefactor_per_second_at_400_C": 15.3, "log10_rate_constant_per_second": {"r²SCAN+rVV10": [10.5, 11.6, 12.3], "rev-vdW-DF2": [10.9, 11.9, 12.5], "optB88-vdW": [8.8, 10.3, 11.2], "HSE06-D3(BJ)": [11.8, 12.6, 13.1], "spread": [3.0, 2.3, 1.9]}}}, "fastest_reaction_by_r²SCAN+rVV10_at_400_C": {"equation": "O–H* + MoF₆ → O–MoF₅* + HF", "sort": "exchange of its F with the face's O–H", "lengths_at_its_top_Å": {"O–H, parting": 1.31, "H–F, forming": 1.06, "Mo–O, forming": 2.11}, "barrier_eV": {"r²SCAN+rVV10": 1.19, "rev-vdW-DF2": 1.44, "optB88-vdW": 1.38, "HSE06-D3(BJ)": 1.55, "spread": "0.36 eV (30%)"}, "top_eV": {"r²SCAN+rVV10": 0.55, "rev-vdW-DF2": 0.84, "optB88-vdW": 0.56, "HSE06-D3(BJ)": 1.04, "spread": "0.49 eV (89%)"}, "reaction_energy_with_the_by_product_in_the_gas_eV": {"r²SCAN+rVV10": 0.21, "rev-vdW-DF2": 0.32, "optB88-vdW": 0.07, "HSE06-D3(BJ)": 0.28, "spread": "0.25 eV (119%)"}, "desorption_barrier_of_the_by_product_eV": "The products lie under 0.1 eV higher apart than where the path ended, which may be a strained state.", "vibrations": "calculated and estimated", "log10_prefactor_per_second_at_400_C": 10.9}, "log10_rate_of_the_fastest_reaction_per_site_per_second": {"r²SCAN+rVV10": [-6.0, -4.8, -4.0], "rev-vdW-DF2": [-8.8, -7.0, -5.8], "optB88-vdW": [-6.1, -4.9, -4.0], "HSE06-D3(BJ)": [-10.7, -8.5, -7.0], "spread": [4.7, 3.7, 3.0]}, "other_reactions": [{"equation": "MoF₆ → MoF₅* + F*", "doubts": ["Some of these results are doubtful; see the notes after them."], "r²SCAN+rVV10": {"top_eV": 1.01, "reaction_energy_eV": -0.81}, "notes_on_the_results": {"doubts": ["Its product is a neutral MoHOF₅ with no bond to the face or the layer, which could desorb. That wasn't calculated, so its rate isn't that of anything's staying, and leaves out any escape before that product falls back."]}}, {"equation": "O–[C₄H₁₂NSi]* + MoF₆ → O–MoF₅* + [C₄H₁₂NSi]F, where the inhibitor's group is in square brackets", "r²SCAN+rVV10": {"top_eV": 1.19, "reaction_energy_with_the_by_product_in_the_gas_eV": 0.07}}]}}, "precursor_on_a_layer_with_one_molecule_missing": {"Mo(110)": {"note": "These take the layer as given, though r²SCAN+rVV10 doesn't show it to stay at 250 or 400 or 550 °C.", "cell": "1.54 nm², with 140 atoms in the slab and its layer, 2×2 k-points and a cutoff of 570 eV", "not_searched": ["No further reaction was searched, since in the learned potential the precursor reacts freely with the face itself."], "whole_molecule": {"held_by": "bonding of its Mo to the face's Mo and bonding of its F to the face's Mo", "shortest_distances_Å": {"its F to the face's Mo": 2.17, "its Mo to the face's Mo": 2.42}, "height_of_its_Mo_above_the_undisturbed_layer's_highest_heavy_atom_Å": -2.7, "bader_charge_of_the_bound_molecule_e": -2.36, "binding_energy_eV": {"r²SCAN+rVV10": -5.05, "rev-vdW-DF2": -4.27, "optB88-vdW": -4.53, "spread": "0.78 eV (15%)"}, "vibrations": "estimated", "desorption": {"log10_prefactor_per_second_at_400_C": 16.2, "log10_rate_constant_per_second": {"r²SCAN+rVV10": [-31.4, -20.8, -14.1], "rev-vdW-DF2": [-23.9, -15.0, -9.3], "optB88-vdW": [-26.4, -16.9, -10.9], "spread": [7.5, 5.8, 4.8]}}}, "fastest_reaction_by_r²SCAN+rVV10_at_400_C": {"equation": "MoF₆ → MoF₄* + F* + F*", "doubts": ["Some of these results are doubtful; see the notes after them."], "sort": "a reaction in which its Mo–F bond parts", "reaction_energy_eV": {"r²SCAN+rVV10": -6.19, "rev-vdW-DF2": -5.25, "optB88-vdW": -5.48, "spread": "0.94 eV (15%)"}, "vibrations": "from the clean face and estimated", "notes_on_the_results": {"doubts": ["No barrier was found on the path to its product, so its rate is an upper limit.", "That nothing hinders its way from the gas is the learned potential's finding alone."]}}, "log10_rate_of_the_fastest_reaction_per_site_per_second": {"r²SCAN+rVV10": [4.2, 4.1, 4.1], "rev-vdW-DF2": [4.2, 4.1, 4.1], "optB88-vdW": [4.2, 4.1, 4.1], "spread": [0.0, 0.0, 0.0]}, "other_reactions": [{"equation": "MoF₆ → its products* (Mo–F parted)", "doubts": ["Some of these results are doubtful; see the notes after them."], "r²SCAN+rVV10": {"reaction_energy_eV": -6.11}, "notes_on_the_results": {"doubts": ["No barrier was found.", "That nothing hinders its way from the gas is the learned potential's finding alone."]}}]}, "SiO₂": {"note": "These take the layer as given, though r²SCAN+rVV10 doesn't show it to stay at 550 °C.", "cell": "1.45 nm², with 135 atoms in the slab and its layer, 1×1 k-points and a cutoff of 570 eV", "whole_molecule": {"held_by": "no bond or hydrogen bond, going by distances", "shortest_distances_Å": {"its Mo to the face's O": 3.47}, "height_of_its_Mo_above_the_undisturbed_layer's_highest_heavy_atom_Å": -0.6, "bader_charge_of_the_bound_molecule_e": -0.22, "binding_energy_eV": {"r²SCAN+rVV10": -0.49, "rev-vdW-DF2": -0.42, "optB88-vdW": -0.61, "HSE06-D3(BJ)": -0.4, "spread": "0.21 eV (43%)"}, "vibrations": "estimated", "desorption": {"log10_prefactor_per_second_at_400_C": 15.3, "log10_rate_constant_per_second": {"r²SCAN+rVV10": [12.0, 12.7, 13.2], "rev-vdW-DF2": [12.7, "at once", "at once"], "optB88-vdW": [10.8, 11.8, 12.4], "HSE06-D3(BJ)": [12.9, "at once", "at once"], "spread": [2.1, null, null]}}}, "fastest_reaction_by_r²SCAN+rVV10_at_400_C": {"equation": "O–H* + MoF₆ → O–MoF₅* + HF", "sort": "exchange of its F with the face's O–H", "lengths_at_its_top_Å": {"O–H, parting": 1.29, "H–F, forming": 1.06, "Mo–O, forming": 2.07}, "barrier_eV": {"r²SCAN+rVV10": 0.93, "rev-vdW-DF2": 1.11, "optB88-vdW": 1.09, "HSE06-D3(BJ)": 1.14, "spread": "0.21 eV (23%)"}, "top_eV": {"r²SCAN+rVV10": 0.44, "rev-vdW-DF2": 0.69, "optB88-vdW": 0.47, "HSE06-D3(BJ)": 0.75, "spread": "0.31 eV (70%)"}, "reaction_energy_with_the_by_product_in_the_gas_eV": {"r²SCAN+rVV10": 0.07, "rev-vdW-DF2": 0.14, "optB88-vdW": -0.04, "HSE06-D3(BJ)": 0.05, "spread": "0.18 eV"}, "desorption_barrier_of_the_by_product_eV": {"r²SCAN+rVV10": 0.36, "rev-vdW-DF2": 0.26, "optB88-vdW": 0.33, "HSE06-D3(BJ)": 0.28, "spread": "0.10 eV (28%)"}, "vibrations": "calculated and estimated", "log10_prefactor_per_second_at_400_C": 12.0, "notes_on_the_results": {"doubts": ["The search met a form of the layer that lies 0.30 eV below the one that it was given, and its energies count from that."]}}, "log10_rate_of_the_fastest_reaction_per_site_per_second": {"r²SCAN+rVV10": [-4.0, -3.0, -2.3], "rev-vdW-DF2": [-6.4, -4.9, -3.9], "optB88-vdW": [-4.3, -3.2, -2.5], "HSE06-D3(BJ)": [-7.0, -5.3, -4.2], "spread": [3.0, 2.3, 1.9]}, "other_reactions": [{"equation": "MoF₆ → MoF₅* + F*", "doubts": ["Some of these results are doubtful; see the notes after them."], "r²SCAN+rVV10": {"top_eV": 1.14, "reaction_energy_eV": -0.78}, "notes_on_the_results": {"doubts": ["Its product is a neutral MoHOF₅ with no bond to the face or the layer, which could desorb. That wasn't calculated, so its rate isn't that of anything's staying, and leaves out any escape before that product falls back.", "The search met a form of the layer that lies 0.30 eV below the one that it was given, and its energies count from that."]}}, {"equation": "O–[C₄H₁₂NSi]* + MoF₆ → O–MoF₅* + [C₄H₁₂NSi]F, where the inhibitor's group is in square brackets", "r²SCAN+rVV10": {"top_eV": 1.42, "reaction_energy_with_the_by_product_in_the_gas_eV": -0.02}, "notes_on_the_results": {"doubts": ["The search met a form of the layer that lies 0.30 eV below the one that it was given, and its energies count from that."]}}], "notes_on_the_results": {"doubts": ["The search met a form of the layer that lies 0.30 eV below the one that it was given, and its energies count from that."]}}}, "comparison": {"about": "These are calculated steps on ideal slabs, and no forecast of whether or where a film grows, even where the methods agree. A rule that we built on such steps called 22 of 50 published cases of selective deposition rightly (44%), where always saying “no selectivity” gets 25. What follows comes from the same states as the rates above. The precursor's uptake is how often an empty site gains it for at least a second. Where the bound molecule stays that long, every collision is assumed to count, less any that a calculated saddle before that state turns back. Otherwise it's the collisions times the chance of its likeliest reaction that leaves its central atom there. It has a range where a product can fall back or carry that atom off, or where the whole molecule, if it ignored its neighbours, would fill most sites but leaves within a second, as the further step that uses that state up takes a second or no time. Where r²SCAN+rVV10 has a by-product leave within that second, its calculated exit is the further step, and gives no range. By our own criterion the inhibitor stays where a lone molecule takes the layer's form within 100 s at 100 Pa, and then can't return to the gas within a second. A form that loses an H to a metal, or an acidic one to a bare metallic nitride's N or a metal's adsorbed O (whose hop to the metal is assumed), stays instead unless it's over 0.2 eV uphill in free energy, with that H adsorbed or gone as H₂ at 0.1 Pa, and always where we lack the H's energy. The layer is then taken to be complete, unless heat removes one of its molecules, or takes one over the top of a scission on a metal (other than a β hydrogen's), within a second, which may only thin it, and the precursor then has no rate. Nor has it where a form that wouldn't last crosses such a top, or loses one of two fragments other than H, sooner than it returns to the gas. Otherwise, where no form stays the surface is taken to be clean, though a few molecules may still break there, and where only another form does, whose layer wasn't calculated, the precursor has no rate. A layer is full by our own cut-off on what a further molecule gains, and a missing molecule's site is as it was before the inhibitor came. Further bonds, cross-links and reactions of a molecule's leftover ligands are left out, and only a few sorts of loss were searched. A form that has given off a by-product is assumed not to return, though on a hydroxylated oxide it might, by taking a neighbouring OH's proton.", "the_inhibitor's_fate": {"Mo(110)": {"note": "These leave out a possible way of decomposing, which wasn't searched.", "r²SCAN+rVV10": ["thins or decomposes", "thins or decomposes", "thins or decomposes"], "rev-vdW-DF2": ["thins or decomposes", "thins or decomposes", "thins or decomposes"], "optB88-vdW": ["thins or decomposes", "thins or decomposes", "thins or decomposes"]}, "SiO₂": {"r²SCAN+rVV10": ["stays", "stays", "thins or decomposes"], "rev-vdW-DF2": ["stays", "stays", "thins or decomposes"], "optB88-vdW": ["stays", "stays", "thins or decomposes"], "HSE06-D3(BJ)": ["stays", "stays", "thins or decomposes"], "ωB97M-V": ["stays", "stays", "thins or decomposes"]}}, "at_400_C": {"the inhibitor": "By r²SCAN+rVV10, on Mo(110) the inhibitor thins or decomposes, and on SiO₂ it stays. On Mo(110) heat breaks up a better-held molecule of the layer in very roughly 10^-11 s (C₆H₁₇N₂Si* → CH₂* + C₅H₁₅N₂Si*, -0.4 eV), though its fragments may rejoin. What that leaves can differ from the calculated gap. On SiO₂ heat removes a better-held molecule of the layer in very roughly 10^2 s (C₄H₁₂NOSi* + H* → C₄H₁₃NOSi, +2.5 eV), which may only thin it, as it's crowded. What that leaves can differ from the calculated gap. On SiO₂ one more molecule would still lower the free energy, by up to 0.5 eV, so a real layer may be denser, and may block better. On SiO₂ each of its molecules keeps a reactive group on its Si, whose further reactions are left out."}}, "run_times": {"about": "Measured hours of all the calculations that this pair draws on, most of which other records share. A card is a GPU.", "programs": ["dft", "dft", "PET-MAD-S 1.6.0", "simple-dftd3 1.7"], "r²SCAN+rVV10": {"core_hours": 2102.08, "card_hours": 1.32}, "rev-vdW-DF2": {"core_hours": 141.01}, "optB88-vdW": {"core_hours": 166.01}, "HSE06-D3(BJ)": {"core_hours": 9.87, "card_hours": 0.2}, "ωB97M-V": {"core_hours": 26.1, "card_hours": 0.1}, "searches, and other runs": {"core_hours": 502.59, "card_hours": 0.15}}}